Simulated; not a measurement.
{"film": "amorphous In–Ga–Zn oxide (In:Ga:Zn = 1:3:2)", "defect": "an oxygen vacancy", "method": "Plane-wave PAW DFT in VASP 6.6.1, with the potentials In_d, Ga_d_GW, Zn, O and H, at 450 eV, in a periodic amorphous cell of about 72 metal atoms, made self-consistent at the one k-point (¼, ¼, ¼). Each run begins with a rough one in PBEsol, which in a charged cell gives a BRMIX warning, as it starts from neutral atoms. Every run is a single point at a structure that r²SCAN relaxed in our DFT code, in a cell that a learned potential had quenched. A defect's structure is a minimum from a search about one site. It needn't be the lowest there, nor its charge the stable one. The cell has one defect for about 100 O, and a uniform background cancels any charge. Its O are matched to the perfect film's by the least movement, which also names any vacant site, and a distance from the defect is from the nearest of that site and its H. r²SCAN and LAK are meta-GGAs, and HSE06 is a screened hybrid. A shift is a core electron's binding energy, as XPS sees it, less its element's mean in the perfect cell. An initial-state shift has no hole, and is that of the depth of r²SCAN's 1s level, for the metals too. A shift with the hole comes from the cost in total energy of taking an electron from one atom's O 1s, In 3d, Ga 2p or Zn 2p shell and out of the cell, while the valence electrons relax, without spin, and the atoms and the other core electrons are held. That cost less the 1s level's depth is set against its mean over eight O, or two atoms of that metal, drawn at random from the perfect cell, and the difference is added to the initial-state shift. A defect's cell is aligned with the perfect one on the levels of the half of the atoms that lie furthest from the defect. The atoms described are any hydroxyl's O, the nearest metal to any H on metal and, where electrons are trapped, the nearby metal or pair of metals whose spheres gain most s electrons in r²SCAN. Beside an H, those must also match the metals that hold the electrons in our DFT code. If that leaves no O or no metal, the most changed one is added, which is that within 4 Å whose 1s level the defect moves most, up or down. In, Ga and Zn count as bonded to O within 2.65, 2.35 and 2.5 Å, and to H within 2.45, 2.2 and 2.25, and H to O within 1.3.", "film's_making": "The film is modelled by 8 cubic, periodic and stoichiometric cells of 168 atoms, with no surface and no hydrogen of their own. A learned potential cooled each from a melt, at 10 K/ps from 1,900 to 700 K, at no pressure. r²SCAN relaxed the cells to zero pressure, though a cube keeps a shear stress of about 1 GPa, and aged them: it put a vacancy (neutral, and +2) or a proton at each O, or a hydride beside each metal atom, relaxed, undid that and relaxed again, and kept any form that was over 0.04 eV lower with no O–O or metal–metal bond. A wider search can still find lower ones. A sputtered or ALD film isn't made so, and its structure may differ.", "known_errors": "An initial-state shift can have the wrong sign beside a defect: in our first 450 or so defects, r²SCAN's hole added 0.4 to 1.0 eV at a hydroxyl, and took 0.3 to 1.0 eV from a metal with trapped electrons, 0.2 ± 0.1 from a hydride's metal and 0.1 ± 0.2 from an O beside a vacancy. Beside a charged defect that was alone, with no free carriers, the shifts would be roughly 0.2 eV higher for each positive charge and lower for each negative one, which can be 100% of them, and that isn't added. The few drawn atoms leave the zero of the shifts with a hole unsure by about 0.04 eV, or 8% of a shift of 0.5 eV. In five defects' cells, a cutoff of 600 eV or four k-points moved r²SCAN's shifts by at most 0.01 eV, or 2% of their mean size. Between gases, such shifts were within about 5% of those of PySCF with all electrons, though each metal had only two or three gases. No larger cell was tried, and no second code has repeated a film.", "lab_check": "Against hydroxyls' measured O 1s shifts in eight crystalline hydroxides and oxyhydroxides, r²SCAN's were 14% (0.16 eV) off on average, mostly too small, which passes our bar of 25%. LAK's and HSE06's were 12% off. In amorphous InGaZnO₄, ZnGa₂O₄ and ZnAl₂O₄, seven separations of O 1s from a metal's line, less the same in that metal's own oxide, were 92% (0.23 eV) off in r²SCAN, which misses that bar, though the sources themselves scatter by 0.1 to 0.3 eV. The shifts of metal–metal bonds in GaSe and InSe had the right sign and were 33% too small, but are too few for a test. No shift at a vacancy or a hydride was checked.", "series": "XPS shifts: oxygen vacancies in amorphous In–Ga–Zn oxide (In:Ga:Zn = 1:3:2)", "cell": {"name": "cell 8, site 94", "atoms_with_no_defect": "In12 Ga36 Zn24 O96", "side_Å": 12.84, "film's_density_g/cm³": 5.48}, "charge": "0", "metals_about_the_vacant_site_in_the_perfect_film": "InGa2", "atoms_within_4_Å_of_the_defect_or_described_below,_by_their_numbers_in_this_cell,_xyz_in_Å": "the vacant site: 0.00 0.00 0.00; Ga 25: -0.21 1.48 0.50; Ga 43: 1.75 0.08 0.12; O 83: -2.00 1.17 -0.39; In 1: -1.47 -0.38 -1.97; O 164: -0.10 2.22 -1.52; O 161: -0.88 -1.71 1.98; O 79: 2.19 -1.56 -0.62; O 132: -0.95 1.48 2.23; O 152: -0.73 -2.42 -1.47; O 124: 0.37 -0.26 -2.92; Ga 47: -1.77 -0.15 2.47; O 106: 2.63 1.43 -0.88; Zn 49: -1.28 -2.85 0.46; Zn 56: 1.39 1.34 -2.51; O 92: 0.80 3.08 0.80; Zn 52: 1.21 -2.05 -2.28; O 165: 2.88 0.52 1.61; O 100: -3.36 -0.75 -1.25; Ga 34: -1.93 2.82 -1.50; Ga 30: -3.79 0.67 0.14", "atoms": [{"line": "O 1s of atom 83", "is": "the most changed O within 4 Å", "neighbours_(and_how_many_O_each_metal_has)": "Ga at 1.93 Å (5 O), Ga at 1.99 Å (5 O), Ga at 2.03 Å (4 O), In at 2.28 Å (5 O)", "from_the_defect_Å": 2.35, "in_the_perfect_film": "Ga at 1.88 Å (5 O), Ga at 1.92 Å (5 O), Ga at 1.93 Å (5 O), In at 2.39 Å (6 O)", "moved_from_there_Å": 0.34, "initial-state_shift_in_r²SCAN_eV": 0.5, "of_which_the_change_from_the_perfect_film_eV": 0.46, "shift_with_the_hole_eV": {"r²SCAN": 0.19, "LAK": 0.18, "HSE06": 0.23}}, {"line": "Ga 2p of atom 43", "is": "a metal with a share of the trapped electrons", "neighbours": "O at 1.85, 1.90 and 1.92 Å; nearest metal Ga at 2.44 Å", "from_the_defect_Å": 1.75, "in_the_perfect_film": "O at 1.82, 1.84, 1.84 and 1.86 Å; nearest metal Ga at 2.94 Å", "moved_from_there_Å": 0.24, "s_electrons_gained_in_r²SCAN": 0.1, "initial-state_shift_in_r²SCAN_eV": -0.03, "of_which_the_change_from_the_perfect_film_eV": 0.26, "shift_with_the_hole_eV": {"r²SCAN": -0.49, "LAK": -0.51, "HSE06": -0.51}}, {"line": "Ga 2p of atom 25", "is": "a metal with a share of the trapped electrons", "neighbours": "O at 1.88, 1.91, 2.03 and 2.16 Å; nearest metal Ga at 2.44 Å", "from_the_defect_Å": 1.58, "in_the_perfect_film": "O at 1.85, 1.86, 1.86, 1.93 and 2.16 Å; nearest metal Ga at 2.85 Å", "moved_from_there_Å": 0.4, "s_electrons_gained_in_r²SCAN": 0.08, "initial-state_shift_in_r²SCAN_eV": 0.15, "of_which_the_change_from_the_perfect_film_eV": 0.21, "shift_with_the_hole_eV": {"r²SCAN": -0.29, "LAK": -0.3, "HSE06": -0.31}}], "other_atoms_within_4_Å": {"columns": "the atom (and its neighbours), its distance from the defect in Å, its initial-state shift in r²SCAN, and the change in that from the perfect film, in eV", "rows": ["In 1 (5 O, was 6 O) 2.49 0.51 0.47", "O 164 (InGa2Zn) 2.70 -0.01 0.14", "O 161 (Ga2Zn) 2.76 0.36 0.21", "O 79 (Ga2Zn) 2.76 0.03 0.05", "O 132 (InGa2) 2.84 -0.26 0.03", "O 152 (InGaZn2) 2.93 0.60 0.27", "O 124 (In2Zn2) 2.96 -0.09 0.43", "Ga 47 (4 O) 3.04 -0.10 0.06", "O 106 (InGaZn2) 3.12 -0.24 -0.18", "Zn 49 (4 O) 3.16 0.03 0.13", "Zn 56 (5 O) 3.17 -0.11 0.12", "O 92 (In2Ga2) 3.28 0.06 -0.15", "Zn 52 (4 O) 3.30 -0.23 0.15", "O 165 (In2GaZn, was In2Ga) 3.34 -0.02 0.17", "O 100 (InGa2) 3.67 -0.08 0.09", "Ga 34 (5 O) 3.73 0.01 0.15", "Ga 30 (5 O) 3.86 0.21 0.16"]}, "initial-state_shifts_in_r²SCAN_of_the_cell's_95_O": {"mean_change_from_the_perfect_film_of_the_11_within_4_Å_eV": 0.14, "greatest_eV": {"here": 1.0, "at_the_same_sites_in_the_perfect_film": 1.01}, "number_over_+0.8_eV": {"here": 2, "at_the_same_sites_in_the_perfect_film": 2}}, "mean_seconds_for_one_hole_on_16_vCPUs,_with_the_last_two_starting_from_r²SCAN's_orbitals": {"the start in PBEsol": 227, "r²SCAN": 413, "LAK": 386, "HSE06": 2695}, "run_times": ["r²SCAN ground state, with core levels and field gradients, in VASP, 2 runs (167 to 168 atoms): 668 to 898 s each on 16 vCPUs (Intel Xeon).", "single points with a core hole in r²SCAN, then LAK, then HSE06, in VASP, 3 runs (167 atoms): 3,130 to 4,143 s each on 16 vCPUs (AMD EPYC).", "LAK ground state, with core levels and field gradients, in VASP (167 atoms): 805 s on 16 vCPUs (AMD EPYC).", "HSE06 ground state, with core levels and field gradients, in VASP (167 atoms): 2,856 s on 16 vCPUs (Intel Xeon)."]}